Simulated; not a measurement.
{"formula": "NaCrSeS", "space_group": "R3m", "property": "lattice thermal conductivity", "of": {"temperature_K": 600}, "method": {"name": "the phonons' Boltzmann equation with three-phonon, four-phonon and isotope scattering but none by spins, and wave-like tunnelling between branches, on forces from r²SCAN", "program": "The DFT code, phono3py 4.13 and FourPhonon 1.3, with our own scripts for the force constants", "known_error": "In our test of r²SCAN near 300 K on 44 crystals that are bonded in three dimensions, it lay typically 13% above single crystals' measured values and 50% above polycrystals', and one in ten was off by a factor of 2. None of those was a metal or a magnet, or held hydrogen."}, "notes": ["Se and S are ordered here on sites with like surroundings, over which a real sample may mix them at random. The conductivity is the ordered model's. Scattering by disorder is left out, so the disordered alloy's may be several times lower, above all where it mixes unlike masses.", "The conductivity is a mean over directions, for the perfect lattice as it is at 0 K, whether or not that survives to this temperature.", "The force constants were fitted to the forces in 150 randomly displaced supercells, with Born charges found by perturbation theory with PBEsol+U, on the crystal as relaxed in that, with a U of 2.8 eV on Cr.", "The forces are those of the ferromagnetic state that was calculated, at 0 K. Heat that the spins carry is left out, and so is their scattering of phonons. That scattering would lower the lattice's part, above all where the spins are disordered. In our test at 300 K, MnF₂, MnO and MnTe, and NiO and Fe₂O₃ with a U, came out at 0.7 to 1.4 times their measured conductivities, but Cr₂O₃ at 3.4 times.", "The strongest bonds set the cubic forces' share, which says little of a loosely held atom.", "The carriers' medians are weighted by the heat that each mode carries, and that of the free path needn't be the product of the other two. These medians follow whichever modes still carry the heat, so more scattering can raise them.", "The carriers' speed along a direction is only its part that way, and the figures that name no direction are of the mean.", "Branches are counted from the lowest at each wavevector.", "The phonons' mesh has 3,969 wavevectors, and a listed mode's share of the heat is that of all its equivalent wavevectors together. The modes nearest Γ also stand for the longer waves that the mesh misses, so their shares, and those of the lowest frequencies, depend on the mesh. The four-phonon rates are sampled at random, so the lifetime and share of a mode that is scattered mostly that way can be far off.", "Tunnelling between branches is in the conductivity, and is left out of the shares of the heat and of the medians.", "The heat capacity and the diffusivity too are the vibrations' alone.", "Wavevectors q are in the reciprocal axes of the conventional cell.", "The remaining notes are on the crystal's structure and ground state.", "r²SCAN can choose the wrong magnetic order, or give one to a crystal that really has none."], "caution": "The crystal's structure or ground state is in some doubt; see the notes after the results.", "values": {"conductivity_W_per_m_K": 3.0, "conductivity_by_axis_W_per_m_K": {"a": 4.0, "b": 4.0, "c": 1.2}, "isotopically_pure_conductivity_W_per_m_K": 3.1, "conductivity_in_100_nm_grains_W_per_m_K": 2.6, "conductivity_by_axis_within_one_100_nm_grain_W_per_m_K": {"a": 3.5, "b": 3.5, "c": 0.9}, "frequency_below_which_heat_is_carried_in_100_nm_grains_cm-1": {"50%": 93, "90%": 169}, "percent_of_heat_by_the_lowest_three_branches_in_100_nm_grains": 87, "lattice_thermal_diffusivity_mm2_per_s": 1.4, "isochoric_heat_capacity_MJ_per_m3_K": 2.11, "heat_carriers": {"median_free_path_nm": 9.3, "median_speed_km_per_s": 2.6, "median_lifetime_ps": 3.3, "percent_of_heat_capacity_that_carries_half_the_heat": 3.7}, "heat_carriers_along_the_best_direction": {"median_speed_km_per_s": 2.1, "median_lifetime_ps": 3.3, "percent_of_heat_capacity_that_carries_half_the_heat": 2.5}, "heat_carriers_along_the_worst_direction": {"median_speed_km_per_s": 1.7, "median_lifetime_ps": 5.2, "percent_of_heat_capacity_that_carries_half_the_heat": 0.36}, "frequency_below_which_heat_is_carried_cm-1": {"50%": 88, "90%": 151}, "percent_of_heat_by_frequency_cm-1": {"0 to 25": 7, "25 to 50": 13, "50 to 75": 18, "75 to 100": 23, "100 to 125": 23, "125 to 150": 6, "150 to 175": 2, "175 to 200": 1, "200 to 225": 2, "225 to 250": 1, "over 250": 4}, "percent_of_heat_by_branch": {"1": 29, "2": 33, "3": 26, "4": 2, "5": 2, "6": 1, "7 to 12": 8}, "modes_that_carry_the_most_heat": [{"branch": 2, "at": "q = (1/21, 0, 1/3)", "equivalent_wavevectors": 6, "frequency_cm-1": 23, "speed_km_per_s": 3.1, "lifetime_ps": 51, "percent_of_heat": 2.3}, {"branch": 3, "at": "q = (1/21, 0, 0)", "equivalent_wavevectors": 6, "frequency_cm-1": 28, "speed_km_per_s": 5.7, "lifetime_ps": 13, "percent_of_heat": 2.0}, {"branch": 1, "at": "q = (0, 1/21, 1/3)", "equivalent_wavevectors": 6, "frequency_cm-1": 23, "speed_km_per_s": 3.1, "lifetime_ps": 37, "percent_of_heat": 1.7}, {"branch": 2, "at": "q = (1/21, 0, 0)", "equivalent_wavevectors": 6, "frequency_cm-1": 18, "speed_km_per_s": 3.6, "lifetime_ps": 21, "percent_of_heat": 1.3}, {"branch": 3, "at": "q = (0, 0, 1/3)", "equivalent_wavevectors": 2, "frequency_cm-1": 26, "speed_km_per_s": 4.6, "lifetime_ps": 28, "percent_of_heat": 1.2}, {"branch": 3, "at": "q = (2/21, 1/21, 0)", "equivalent_wavevectors": 12, "frequency_cm-1": 73, "speed_km_per_s": 5.2, "lifetime_ps": 6.0, "percent_of_heat": 1.1}, {"branch": 3, "at": "q = (1/21, 1/21, 0)", "equivalent_wavevectors": 6, "frequency_cm-1": 49, "speed_km_per_s": 5.5, "lifetime_ps": 8.1, "percent_of_heat": 0.9}, {"branch": 1, "at": "q = (1/21, 0, 1/3)", "equivalent_wavevectors": 6, "frequency_cm-1": 20, "speed_km_per_s": 2.7, "lifetime_ps": 25, "percent_of_heat": 0.9}], "heat_capacity_weighted_anharmonic_linewidth_percent_of_frequency": 3.1, "that_linewidth_without_four_phonon_scattering_percent": 1.7, "cubic_forces_at_classical_thermal_displacements_percent_of_harmonic": 25, "four_phonon_percent_of_heat_carrying_phonons_scattering": 17, "tunnelling_percent_of_conductivity": 5}, "structure": {"cell": {"a": 3.666, "c": 19.843}, "sites": [["Na", "3a", 0, 0, 0], ["Cr", "3a", 0, 0, 0.4909], ["Se", "3a", 0, 0, 0.2284], ["S", "3a", 0, 0, 0.7606]], "relaxed_in": "r²SCAN", "starting_structure": "a calculated one from the Open Quantum Materials Database"}, "ground_state": {"method": "r²SCAN", "program": "dft", "energy_above_hull_meV_per_atom": 7, "magnetic_order": "ferromagnetic", "kind_of_order_is_decided_in_this_method": false}, "notes_on_the_results": {"notes": ["The conductivity would be 30% higher without four-phonon scattering, and 2% lower in the relaxation-time approximation.", "Our own correction for the longest sound waves, which phono3py's mesh samples poorly, gives 5% of the conductivity.", "The grains' walls are taken to scatter every phonon. The conductivity in grains includes 0.16 W/(m K) of tunnelling, which was calculated again with the walls' scattering added to the modes' widths. The values by axis within one grain include tunnelling.", "Tunnelling isn't calculated again for the mean values without four-phonon scattering and with one isotope of each element, but is held at 0.16 W/(m K).", "By the fitted force constants, the lowest optical mode at Γ is 136 cm⁻¹, moving the atoms mostly perpendicular to c, with 85% of its kinetic energy on Na and 11% on Se; and the lowest mode of the waves that double the cell, at q = (0, 0, 3/2), is 51 cm⁻¹, moving the atoms mostly perpendicular to c, with 49% of its kinetic energy on Se, 33% on Cr and 17% on S. A mode can be low because its atoms are heavy, so these shares needn't show which atom is held most loosely.", "A separate calculation of its harmonic spectrum, by frozen waves, found no imaginary mode at its own wavevectors.", "The remaining notes are on the crystal's structure and ground state.", "The magnetic order is undecided, since the lowest states are too close to rank with confidence.", "The gap depends on the order: in r²SCAN and on the same k-points, another state, with opposed spins and no net moment, has a gap that is 0.20 eV wider.", "Without a U, the gap in r²SCAN of a compound with moments on an open d shell can be several times too narrow."]}, "run_times": {"this_property": ["Drawing of randomly displaced supercells: 1 s on 4 vCPUs (Intel Xeon).", "r²SCAN single point, 102 runs (spin-polarised): from 12 s (24 atoms, 15 k-points) to 47 s (32 atoms, 18 k-points) on 16 vCPUs (Intel Xeon), summing to 36 min.", "r²SCAN single point, 52 runs (spin-polarised): from 20 s (16 atoms, 20 k-points) to 61 s (20 atoms, 18 k-points) on 4 vCPUs (Intel Xeon), summing to 36 min.", "PBEsol+U single point, 3 runs (4 atoms, spin-polarised): from 7 s (196 k-points) to 14 s (512 k-points) on 4 vCPUs (Intel Xeon), summing to 34 s.", "PBEsol+U relaxation (4 atoms, 256 k-points, spin-polarised, 5 steps): 16 s on 4 vCPUs (Intel Xeon).", "PBEsol+U single point with band energies, 4 runs (4 atoms, 500 k-points, spin-polarised): from 12 s (bands at 16 k-points) to 26 s (bands at 181 k-points) on 4 vCPUs (Intel Xeon), summing to 68 s.", "PBEsol+U DFPT permittivity and Born charges with their ground state (4 atoms, 338 k-points, further k-points of its own for the field's response, spin-polarised): 38 s on 4 vCPUs (Intel Xeon).", "phono3py and FourPhonon, phonon Boltzmann transport with three-phonon scattering and randomly sampled four-phonon processes, after a fit of force constants to given forces (4 atoms, 3,969 three-phonon q-points): 2.9 min on 16 vCPUs (AMD EPYC).", "Together these used 13 vCPU-hours."]}}